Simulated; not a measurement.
{"material": "amorphous SiO₂/largely crystalline HfO₂ with an oxide layer of 75% Ti and 25% Ho", "family": "dipole layers between amorphous silica and largely crystalline hafnia", "design": {"dopant": "Ho", "codopant": "Ti", "share": 75}, "added_cations_1e14_per_cm2": {"Ho": 1.81, "Ti": 5.44}, "method": "Learned potentials made this structure. NEP89 quenched the two films, and PET-MAD relaxed them, and then, with every mass set to 25 u, melted the middle of the stack at 5000 K, held it at 3200 K for 4.5 ps, cooled it to 1400 K in 9 ps and then to 100 K, and relaxed it. r²SCAN in our DFT code at 500 eV (PAW, Γ point, dipole correction) then relaxed it for up to 12 steps, towards 0.12 eV/Å. Atoms tagged 0 stayed where the potentials put them, and those tagged 2 moved as one body. The undoped stacks' and crystalline oxides' values were calculated beforehand in our DFT code, with the same PAW files. A threshold shift is the vacuum step of a blank, which is the same stack with a layer of HfO₂, less this stack's. The learned potential is poor for open 4f shells, so it melted Y in place of Ho, and only the DFT relaxation tells the two apart. There Ho is trivalent, with its 4f electrons held in the core, so their levels are left out of the gap.", "check_against_measurements": "This method missed its check: for six elements, differences between mean shifts were 0.32 V off, where 0.25 was allowed and predicting no change gives 0.44. That supports a large change's direction, and not its size. The other quantities are unchecked. No measured shift was compared for Ho. Measured with Ti alone, in other stacks: about +0.25 V for 1 nm of its oxide (Maeng et al., Applied Physics Letters 96, 082905, 2010).", "limits": "There is no silicon channel, gate metal or fixed charge, and the layer was put at the interface by hand. The potentials have no explicit long-range electrostatics. PET-MAD's energies favour large dipoles more than r²SCAN's do, so it probably exaggerates differences between layers. The slab's free faces can set its gap. The melt's height is fixed by an assumed volume for each oxide, which the added thickness mostly repeats.", "note": "This is one small glass. Its step scatters from glass to glass by 0.6 to 1.2 V, depending on the layer, so only the mean of many is a prediction. A state's shares are as our DFT code divides it among the atoms, and another division would give other shares.", "caution": "Some of these results are doubtful; see the notes after them.", "zero_of_the_shifts": "The blank only adds HfO₂ to HfO₂, which should shift nothing, yet its vacuum step lies 0.26 ± 0.05 V from that of the stack with no layer, for an unknown cause. So the zero of these shifts is unsure by about that much, and those from the blank were mostly more negative than the measured ones. This layer's mean shift is negative from the blank and positive from the stack with no layer, so the calculation doesn't show which way it moves a threshold.", "threshold_shift_of_all_cells_V": {"mean": -0.212, "standard_error": 0.063, "cells": 127, "mean_from_the_stack_with_no_layer": 0.057}, "r2SCAN": {"vacuum_step_hafnia_less_silica_eV": 0.102, "slab_gap_eV": 2.572, "highest_filled_state_shares": {"Si": 0.0, "O": 0.96, "Hf": 0.04, "Ti": 0.0, "Ho": 0.0}, "lowest_empty_state_shares": {"Si": 0.01, "O": 0.18, "Hf": 0.01, "Ti": 0.79, "Ho": 0.0}, "threshold_shift_V": -1.881, "largest_force_left_eV_per_angstrom": 0.092, "dopants": {"Ho": {"effective_coordination_number": 4.85, "oxygen_bond_angstrom": 2.217, "share_of_its_oxygens_on_Si": 0.5, "share_of_its_oxygens_on_Hf": 0.7}, "Ti": {"effective_coordination_number": 4.58, "oxygen_bond_angstrom": 1.878, "share_of_its_oxygens_on_Si": 0.35, "share_of_its_oxygens_on_Hf": 0.58}}, "Si_O_Si_bridges": 41, "oxygens_on_one_Si": 13, "O_O_bonds": 0}, "structure_from_the_learned_potentials": {"cell_angstrom": [10.5, 10.5, 29.0], "elements": "Si O O Si O O O O O O O O O O Si O O O O Si O Si O Si O O O Si O O Si O Si Si O O O O O Si O O Si Si Si Si Si O O O O O O Si Si O O O Si Si Si Si O O O O O O Si Si O O O O O Hf O O Hf Hf O O O Hf Hf O Hf O Hf O O Hf O O O O O O O O O O Hf Hf O Hf O Hf Hf Hf O O Hf O O O O O O O O Hf O O O O O O Hf O O Hf O Hf Hf O Hf O Hf Hf Hf O O O O Ti Ti Ti Ho O O O O Ti O Ho O O Ti Ti O O O O O O O", "tags": "01100000110010110111111101010010011001101110101111100110110000110000011012222112121222122211122222122121112111112111221112112121122211112221212211111111111111111111111", "positions_angstrom": [[5.218, 5.362, 8.027], [0.836, 10.157, 15.885], [8.949, 3.482, 9.409], [4.324, 3.213, 6.138], [1.137, 1.319, 5.954], [6.629, 0.207, 6.157], [0.399, 10.289, 8.108], [4.559, 6.758, 7.468], [0.542, 5.106, 9.698], [3.134, 5.011, 17.619], [2.836, 3.386, 5.497], [2.194, 7.564, 6.684], [1.046, 8.413, 9.887], [7.838, 1.337, 8.274], [2.151, 2.615, 9.372], [8.619, 6.097, 9.79], [4.456, 1.588, 6.267], [9.184, 9.4, 9.934], [1.987, 1.901, 12.714], [0.625, 1.818, 11.845], [5.431, 5.322, 9.63], [4.312, 0.262, 9.613], [3.216, 1.377, 9.44], [5.936, 4.207, 10.697], [0.028, 6.51, 5.536], [9.853, 8.04, 13.246], [10.154, 7.907, 7.689], [8.188, 6.107, 11.339], [5.563, 3.87, 5.262], [4.366, 4.037, 7.561], [5.721, 6.679, 14.346], [4.326, 9.26, 6.316], [7.028, 4.199, 5.964], [9.553, 4.952, 9.138], [7.553, 7.506, 11.73], [3.38, 8.829, 8.68], [7.637, 2.713, 6.172], [4.899, 10.382, 10.99], [6.713, 2.835, 13.61], [1.472, 2.885, 6.233], [2.795, 6.503, 9.781], [8.092, 9.944, 12.451], [2.905, 1.516, 13.995], [0.607, 7.782, 6.366], [2.616, 8.091, 10.038], [0.201, 0.11, 6.487], [9.038, 10.421, 11.227], [4.895, 3.804, 11.854], [0.011, 0.308, 11.799], [10.118, 2.905, 12.42], [4.175, 2.559, 14.028], [1.792, 2.91, 7.824], [9.182, 0.542, 6.176], [1.958, 5.279, 10.458], [7.907, 2.268, 9.574], [9.522, 5.233, 7.586], [6.432, 2.897, 9.879], [2.784, 3.931, 10.075], [10.381, 8.952, 8.922], [7.81, 1.194, 6.672], [5.103, 0.162, 6.709], [3.623, 8.076, 7.255], [0.913, 2.143, 10.265], [8.321, 1.31, 10.779], [5.194, 0.178, 8.316], [0.514, 9.245, 5.652], [6.644, 5.122, 7.259], [0.252, 3.848, 5.76], [9.777, 5.136, 5.998], [5.238, 3.603, 13.437], [5.441, 7.221, 15.876], [8.309, 4.967, 5.276], [7.837, 1.749, 18.754], [5.364, 8.338, 21.913], [5.365, 5.619, 21.728], [1.868, 6.874, 23.31], [1.866, 5.62, 21.728], [5.265, 5.089, 14.143], [0.531, 6.426, 13.366], [5.362, 1.618, 23.302], [7.35, 6.698, 14.226], [3.612, 0.325, 23.666], [3.653, 1.674, 19.857], [7.113, 9.456, 22.199], [0.114, 4.211, 22.216], [1.862, 3.094, 21.92], [1.657, 5.268, 18.987], [7.111, 2.766, 23.736], [8.861, 1.618, 23.304], [8.864, 3.097, 21.923], [5.465, 9.506, 17.817], [9.206, 3.36, 19.109], [5.787, 6.976, 18.54], [7.113, 8.02, 23.732], [1.858, 0.37, 21.715], [8.868, 5.625, 21.735], [8.861, 0.372, 21.716], [1.866, 8.34, 21.912], [7.038, 9.891, 20.072], [0.112, 2.765, 23.738], [5.362, 0.368, 21.714], [2.253, 1.798, 15.451], [3.614, 4.208, 22.209], [1.662, 1.99, 20.012], [0.474, 3.877, 20.141], [3.918, 3.246, 18.419], [3.616, 8.022, 23.731], [1.896, 8.986, 19.304], [6.848, 8.449, 16.982], [9.327, 10.331, 15.891], [1.65, 0.388, 18.544], [2.393, 7.043, 19.362], [5.365, 6.872, 23.311], [9.897, 8.098, 15.96], [5.268, 1.694, 18.068], [3.66, 9.48, 20.061], [7.111, 0.324, 23.671], [3.617, 5.577, 23.683], [10.144, 1.611, 19.756], [7.598, 9.325, 15.113], [5.014, 7.774, 13.366], [3.615, 9.457, 22.195], [10.007, 1.546, 16.925], [6.859, 1.38, 15.932], [7.115, 5.577, 23.689], [10.195, 4.979, 18.214], [8.865, 8.343, 21.921], [10.5, 9.322, 20.002], [8.862, 0.032, 19.513], [5.364, 3.093, 21.917], [0.122, 5.578, 23.692], [1.861, 1.618, 23.303], [1.898, 2.806, 18.086], [5.185, 0.172, 19.474], [9.788, 6.094, 16.584], [8.438, 9.704, 17.66], [0.116, 9.459, 22.197], [0.109, 0.324, 23.672], [8.867, 6.875, 23.317], [6.913, 5.395, 18.395], [7.114, 4.211, 22.214], [8.044, 6.755, 17.38], [3.612, 2.766, 23.732], [0.119, 8.021, 23.731], [2.528, 8.758, 17.345], [7.088, 0.92, 14.141], [4.394, 9.436, 12.707], [6.835, 2.44, 17.358], [3.903, 7.038, 17.534], [3.252, 4.202, 20.023], [10.144, 5.221, 14.793], [5.638, 4.085, 17.608], [1.836, 7.42, 14.555], [1.269, 8.278, 16.022], [7.183, 4.815, 11.576], [8.763, 3.859, 13.55], [1.114, 6.666, 17.106], [3.166, 8.622, 11.414], [1.27, 1.283, 16.925], [8.11, 8.276, 13.344], [8.124, 3.918, 17.289], [3.248, 10.433, 13.74], [8.903, 1.136, 14.374], [7.598, 4.324, 19.92], [9.402, 5.612, 12.29], [1.733, 5.617, 12.014], [5.753, 10.465, 13.431]]}, "structure_after_r2SCAN": {"cell_angstrom": [10.5, 10.5, 29.0], "elements": "Si O O Si O O O O O O O O O O Si O O O O Si O Si O Si O O O Si O O Si O Si Si O O O O O Si O O Si Si Si Si Si O O O O O O Si Si O O O Si Si Si Si O O O O O O Si Si O O O O O Hf O O Hf Hf O O O Hf Hf O Hf O Hf O O Hf O O O O O O O O O O Hf Hf O Hf O Hf Hf Hf O O Hf O O O O O O O O Hf O O O O O O Hf O O Hf O Hf Hf O Hf O Hf Hf Hf O O O O Ti Ti Ti Ho O O O O Ti O Ho O O Ti Ti O O O O O O O", "tags": "01100000110010110111111101010010011001101110101111100110110000110000011012222112121222122211122222122121112111112111221112112121122211112221212211111111111111111111111", "positions_angstrom": [[5.218, 5.362, 8.027], [0.78, 9.911, 15.8], [8.899, 3.448, 9.429], [4.324, 3.213, 6.138], [1.137, 1.319, 5.954], [6.629, 0.207, 6.157], [0.399, 10.289, 8.108], [4.559, 6.758, 7.468], [0.496, 5.018, 9.673], [3.084, 4.725, 17.542], [2.836, 3.386, 5.497], [2.194, 7.564, 6.684], [1.043, 8.392, 9.875], [7.838, 1.337, 8.274], [2.089, 2.472, 9.364], [8.526, 6.068, 9.677], [4.456, 1.588, 6.267], [9.153, 9.358, 9.898], [1.839, 1.838, 12.742], [0.483, 1.79, 11.864], [5.391, 5.318, 9.632], [4.124, -0.021, 9.476], [3.025, 1.13, 9.338], [5.877, 4.154, 10.659], [0.028, 6.51, 5.536], [9.721, 7.93, 13.222], [10.154, 7.907, 7.689], [8.099, 6.091, 11.219], [5.563, 3.87, 5.262], [4.366, 4.037, 7.561], [5.683, 6.438, 14.272], [4.326, 9.26, 6.316], [7.028, 4.199, 5.964], [9.507, 4.905, 9.125], [7.403, 7.44, 11.629], [3.38, 8.829, 8.68], [7.637, 2.713, 6.172], [4.696, 10.165, 10.889], [6.671, 2.724, 13.518], [1.472, 2.885, 6.233], [2.714, 6.388, 9.623], [7.999, 9.806, 12.373], [2.823, 1.343, 13.933], [0.607, 7.782, 6.366], [2.568, 7.932, 10.052], [0.201, 0.11, 6.487], [8.952, 10.357, 11.201], [4.842, 3.697, 11.788], [-0.088, 0.26, 11.773], [9.923, 2.828, 12.448], [4.121, 2.348, 13.918], [1.792, 2.91, 7.824], [9.182, 0.542, 6.176], [1.935, 5.15, 10.381], [7.852, 2.236, 9.582], [9.522, 5.233, 7.586], [6.377, 2.877, 9.811], [2.762, 3.791, 10.048], [10.381, 8.952, 8.922], [7.81, 1.194, 6.672], [5.103, 0.162, 6.709], [3.623, 8.076, 7.255], [0.824, 2.121, 10.285], [8.206, 1.244, 10.78], [5.194, 0.178, 8.316], [0.514, 9.245, 5.652], [6.644, 5.122, 7.259], [0.252, 3.848, 5.76], [9.777, 5.136, 5.998], [5.16, 3.423, 13.364], [5.41, 6.903, 15.819], [8.309, 4.967, 5.276], [7.729, 1.416, 18.613], [5.228, 8.004, 21.801], [5.229, 5.285, 21.616], [1.731, 6.54, 23.198], [1.73, 5.286, 21.616], [5.132, 4.882, 14.092], [0.497, 6.364, 13.251], [5.226, 1.284, 23.19], [7.311, 6.333, 14.043], [3.476, -0.009, 23.554], [3.556, 1.354, 19.747], [6.977, 9.122, 22.087], [-0.022, 3.877, 22.104], [1.725, 2.759, 21.808], [1.579, 4.95, 18.882], [6.974, 2.432, 23.624], [8.725, 1.284, 23.192], [8.728, 2.763, 21.811], [5.306, 9.143, 17.734], [9.192, 2.988, 18.834], [5.8, 6.671, 18.44], [6.977, 7.686, 23.62], [1.721, 0.036, 21.603], [8.732, 5.291, 21.622], [8.724, 0.037, 21.603], [1.73, 8.006, 21.8], [6.913, 9.571, 19.96], [-0.024, 2.431, 23.626], [5.226, 0.034, 21.602], [2.244, 1.562, 15.425], [3.478, 3.874, 22.097], [1.568, 1.689, 19.929], [0.333, 3.59, 20.01], [3.812, 2.911, 18.298], [3.479, 7.688, 23.619], [1.785, 8.663, 19.212], [6.762, 8.116, 16.983], [9.25, 9.985, 15.841], [1.568, 0.072, 18.446], [2.334, 6.73, 19.26], [5.229, 6.538, 23.199], [9.888, 7.872, 15.918], [5.142, 1.346, 17.922], [3.538, 9.16, 19.956], [6.974, -0.01, 23.559], [3.481, 5.243, 23.571], [10.057, 1.284, 19.662], [7.534, 8.922, 15.067], [5.053, 7.608, 13.33], [3.479, 9.123, 22.083], [9.905, 1.24, 16.904], [6.744, 1.088, 15.776], [6.979, 5.243, 23.577], [10.218, 4.554, 17.913], [8.729, 8.009, 21.809], [10.377, 8.994, 19.883], [8.751, -0.279, 19.443], [5.228, 2.758, 21.805], [-0.014, 5.244, 23.58], [1.724, 1.284, 23.191], [1.781, 2.51, 18.0], [5.064, -0.156, 19.36], [9.782, 5.861, 16.452], [8.332, 9.387, 17.588], [-0.02, 9.125, 22.085], [-0.027, -0.01, 23.56], [8.731, 6.541, 23.205], [6.897, 5.051, 18.245], [6.978, 3.877, 22.102], [8.028, 6.424, 17.246], [3.476, 2.432, 23.62], [-0.017, 7.687, 23.618], [2.52, 8.482, 17.274], [7.073, 0.81, 13.995], [4.374, 9.273, 12.647], [6.717, 2.117, 17.243], [3.867, 6.755, 17.529], [3.091, 3.831, 19.915], [10.101, 5.125, 14.6], [5.553, 3.752, 17.566], [1.814, 7.274, 14.435], [1.272, 8.058, 15.958], [7.143, 4.758, 11.519], [8.562, 4.025, 13.383], [1.074, 6.441, 17.03], [3.124, 8.306, 11.454], [1.188, 0.997, 16.854], [7.969, 8.139, 13.298], [8.002, 3.58, 17.08], [3.168, 10.281, 13.598], [8.846, 0.748, 14.328], [7.626, 3.976, 19.717], [9.378, 5.611, 12.09], [1.73, 5.535, 11.923], [5.723, 10.296, 13.323]]}, "notes_on_the_results": {"known_limit": "Where our DFT code holds a lanthanide's 4f shell in the core, it uses pslibrary's PAW files with an added f projector. That projector was set by agreement with VASP, so a repeat in VASP isn't wholly independent. "}, "run_times": ["melt and quench of 2 cells with the learned potential PET-MAD, 64 runs (167 atoms): 1,998 to 6,622 s each on 4 vCPUs (AMD EPYC, Intel Xeon).", "r²SCAN relaxation in our DFT code, 128 runs (167 atoms): 124 to 1,223 s each on 16 vCPUs (AMD EPYC, Intel Xeon).", "HSE06 single point in our DFT code, 4 runs (167 atoms): 518 to 1,206 s each on 16 vCPUs (AMD EPYC, Intel Xeon)."]}